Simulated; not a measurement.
{"formula": "Mn3Rh3Se8", "space_group": "R-3m", "property": "relaxed structure and formation energy", "method": {"name": "r²SCAN", "program": "dft", "known_error": "On magnetic metals in our tests, it missed measured formation enthalpies by 0.08 eV per atom and volumes by 2% on average. Its competing phases and elements may have used any of our builds. Put on one zero, their energies agreed within 0.13 meV per atom in nine of ten, but about one magnetic run in fifty ended in another state."}, "notes": ["A learned potential took the relaxation's first steps, and DFT finished it. No distortion of lower symmetry was looked for, except any that an order of spins or orbitals brings, so the crystal may be unstable against one.", "The hull is built from a list of measured and predicted phases of these elements, in the same method. Most of those were relaxed by a learned potential and then loosely by DFT, which in a few left the potential's cell as it was.", "In our tests the cohesive energies of 22 transition metals missed by 0.4 eV per atom on average, and a compound carries its elements' errors in proportion.", "The states at the Fermi level are averaged over about 0.1 eV.", "A label such as Mn1 counts that element's sites, in the structure's order.", "Our list of phases has no other structure of this formula, so none was compared.", "A non-collinear magnetic order, of which none was calculated, may be lower.", "Without a U, r²SCAN can turn an insulating sulfide or selenide with moments into a metal, as r²SCAN did GaV₄S₈ in our tests, though most such metals had no gap in HSE06 either.", "r²SCAN can give a metal moments that are too large, or that the real one lacks, and can choose the wrong order."], "caution": "Some of these results are doubtful; see the notes after them.", "values": {"formation_energy_eV_per_atom": -0.666, "energy_above_hull_meV_per_atom": 30, "cohesive_energy_eV_per_atom": 3.97, "band_gap_eV": 0.0, "states_at_fermi_level_per_eV_per_atom": 0.22, "unenhanced_sommerfeld_coefficient_mJ_per_K2_per_mol_of_atoms": 0.53, "density_g_per_cm3": 6.23, "volume_Å3_per_atom": 21.04, "magnetic_order": "ferrimagnetic", "kind_of_order_is_decided_in_this_method": false, "net_moment_μB_per_formula_unit": 4.0, "dimensions_of_bonding": 3, "is_polar": false, "nearest_neighbours_Å": {"Mn–Se": 2.49, "Rh–Se": 2.5}, "neighbours": {"Mn1": "6 Se at 2.56 Å [MnSe₆ octahedron, angles 84 to 96°]", "Mn2": "4 Se (3 at 2.49 and 1 at 2.54 Å) [MnSe₄ tetrahedron]", "Rh": "6 Se (4 at 2.50 and 2 at 2.51 Å) [RhSe₆ octahedron, angles 83 to 97°]", "Se1": "3 Rh at 2.51 Å and 1 Mn at 2.54 Å", "Se2": "2 Mn at 2.49 and 2.56 Å and 2 Rh at 2.50 Å"}, "shortest_distances_of_other_pairs_Å": {"Mn–Rh": 3.71, "Rh–Rh": 3.76}, "lowest_mixture_of_other_formulas": [{"formula": "MnSe", "space_group": "F-43m", "share_of_atoms": 0.429, "formation_energy_eV_per_atom": -0.94, "structure_is_from": "the Materials Project"}, {"formula": "Rh2Se3", "space_group": "Pbcn", "share_of_atoms": 0.357, "formation_energy_eV_per_atom": -0.512, "structure_is_from": "the Materials Project"}, {"formula": "RhSe2", "space_group": "Pnma", "share_of_atoms": 0.214, "formation_energy_eV_per_atom": -0.517, "structure_is_from": "the Materials Project"}], "energy_above_that_mixture_meV_per_atom": 30}, "structure": {"cell": {"a": 7.513, "c": 18.077}, "sites": [["Mn", "3a", 0, 0, 0], ["Mn", "6c", 0, 0, 0.3777], ["Rh", "9d", 0.5, 0, 0.5], ["Se", "6c", 0, 0, 0.2369], ["Se", "18h", 0.1525, 0.8475, 0.0899]], "relaxed_in": "r²SCAN", "before_relaxation": {"source": "a calculated one from the Alexandria database", "space_group": "R-3m", "cell": {"a": 7.54, "c": 18.102}, "sites": [["Mn", "3a", 0, 0, 0], ["Mn", "6c", 0, 0, 0.377], ["Rh", "9d", 0.5, 0, 0.5], ["Se", "6c", 0, 0, 0.2374], ["Se", "18h", 0.1511, 0.8489, 0.0886]]}}, "notes_on_the_results": {"notes": ["Through its 6 Se, Mn1 shares edges with 6 Rh, and corners with 6 Mn (Mn–Se–Mn 121°). Through its 4 Se, Mn2 shares corners with 3 Mn (Mn–Se–Mn 121°) and 9 Rh. Through its 6 Se, Rh shares edges with 2 Mn and 4 Rh, and corners with 6 Mn.", "The formation energy is relative to antiferromagnetic δ-Mn (lower in r²SCAN than its usual form), fcc Rh and trigonal Se.", "The MnSe in the mixture lies 40 meV per atom below its usual form, which is in space group Fm-3m (COD 1541251).", "The magnetic order is undecided, since most of the net moment is that of Mn spins, alone or in chains or layers, on which the other spins' couplings largely cancel, and no order was obtained that differs only in that these alternate.", "Its electrons could fill whole bands, but these overlap the next by at least 0.78 eV."]}, "run_times": {"relaxation_and_ground_state": ["The learned potential PET-OMat, first guess at the structure, which DFT may not use (14 atoms): 15 s on 4 vCPUs (AMD EPYC).", "r²SCAN single point (14 atoms, 50 k-points, spin-polarised): 22 s on 4 vCPUs (AMD EPYC).", "r²SCAN single point, 14 runs (spin-polarised): from 7 s (14 atoms, 6×6×6 k-mesh, light settings) to 40 s (28 atoms, 108 k-points, light settings) on 16 vCPUs (AMD EPYC), summing to 5.0 min.", "r²SCAN relaxation, 2 runs (14 atoms, 5×5×5 k-mesh, spin-polarised, 5 steps): 19 to 23 s each on 16 vCPUs (AMD EPYC).", "r²SCAN single point with band energies, 3 runs (14 atoms, 7×7×7 k-mesh, spin-polarised): from 31 s (bands at 18 k-points) to 54 s (bands at 101 k-points) on 16 vCPUs (AMD EPYC), summing to 2.1 min.", "Together these used 2.1 vCPU-hours."]}}